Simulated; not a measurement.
{"formula": "AlP3O9", "space_group": "P2_1/c", "property": "large polarons", "method": {"name": "r²SCAN, by Fröhlich's model and Feynman's solution of it, from the band masses, the Born charges and the vibrations at Γ", "program": "dft", "known_error": "In our tests on six simple semiconductors and halides, the electrons' coupling lay within 20% of the value that follows from measurements in five (listed by Devreese, arXiv:cond-mat/0004497) and was half of it in CuCl (whose measured phonon we took from memory), and holes, edges of d or f bands and compounds of Pb, Bi or Po weren't tested."}, "notes": ["Masses are in electron masses, at the polar phonons' energy from each band edge, and α is the Fröhlich coupling. The model leaves out short-range forces, which can trap a carrier whatever its α.", "Here k is in the reciprocal vectors of the cell that is given.", "The remaining notes are on the crystal's structure and ground state.", "The gap in r²SCAN is typically 20 to 30% too narrow, by our tests."], "values": {"electron_frohlich_coupling": 2.05, "electron_polaron_binding_meV": 200, "electron_polaron_mass_m_e": 0.85, "hole_frohlich_coupling": null, "hole_polaron_binding_meV": null, "hole_polaron_mass_m_e": null, "mean_longitudinal_polar_phonon_meV": 95}, "structure": {"cell": {"a": 6.108, "b": 15.115, "c": 8.218, "beta": 105.13}, "sites": [["Al", "4e", 0.1149, 0.1381, 0.3768], ["P", "4e", 0.1451, 0.0443, 0.718], ["P", "4e", 0.2013, 0.1627, 0.017], ["P", "4e", 0.4154, 0.6128, 0.2096], ["O", "4e", 0.0548, 0.0151, 0.3395], ["O", "4e", 0.0655, 0.1542, 0.142], ["O", "4e", 0.1497, 0.0764, 0.9024], ["O", "4e", 0.1652, 0.1216, 0.6111], ["O", "4e", 0.1746, 0.2416, 0.9076], ["O", "4e", 0.1945, 0.6581, 0.1447], ["O", "4e", 0.3743, 0.5121, 0.2536], ["O", "4e", 0.4226, 0.1148, 0.3972], ["O", "4e", 0.4656, 0.1523, 0.1084]], "relaxed_in": "r²SCAN", "starting_structure": "a measured one from the Crystallography Open Database"}, "ground_state": {"method": "r²SCAN", "program": "dft", "energy_above_hull_meV_per_atom": 0, "magnetic_order": "none"}, "notes_on_the_results": {"notes": ["ε∞ is 2.21 and ε₀ is 4.28, and 1/ε∞ − 1/ε₀, as a mean over directions, is 0.219. The longitudinal polar modes that screen most lie between 54 and 167 meV. One mean stands for them only roughly.", "Electrons, at Γ: the conductivity mass is 0.57, and α uses ⟨√m⟩² = 0.57. Summed over the polar modes, α is 2.05, and with a mean phonon of 95 meV the length √(ħ/2mω) is 8.4 Å. The polaron is bound by 200 meV, and its mass is 0.85.", "Holes, at a point near k = (0.14, 0, 0.2): the conductivity mass is 4.7, and α uses ⟨√m⟩² = 9.6. Summed over the polar modes, α is 8.40, and with a mean phonon of 95 meV the length √(ħ/2mω) is 2.0 Å. The polaron is bound by 986 meV, and its mass is 66. With the band's anisotropy, the coupling is taken to add to the polaron's mass as α = 6.96 would in a round band. By direction and band, the masses run from about 6.9 to 22 or more, so one mass stands for them only roughly. The polaron's binding and mass are unsure, since so strongly coupled a carrier may well trap itself and hop, which a large polaron's model doesn't describe. None of these numbers for the holes counts as a value, since their band is so far from a parabola that the fitted conductivity mass may be far too light."]}, "run_times": {"this_property": ["r²SCAN DFPT Γ-point phonons, permittivity and Born charges with their ground state (52 atoms, 12 k-points, further k-points of its own for the field's response): 3.1 min on 16 vCPUs (AMD EPYC).", "r²SCAN single point with band energies, 2 runs (52 atoms, 12 k-points): 56 s (bands at 105 k-points) and 93 s (bands at 196 k-points) on 16 vCPUs (AMD EPYC).", "Together these used 89 vCPU-minutes."]}}